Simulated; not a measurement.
{"material": "amorphous Y₀.₈Ta₀.₂O₁.₇ on Si₃Ge", "family": "amorphous insulators on silicon, germanium and other cubic channels", "design": {"channel": "Si3Ge", "host": "Y", "guest": "Ta", "share": 0.2, "nitrogen": 0}, "what": "one cell of amorphous Y₀.₈Ta₀.₂O₁.₇", "formula": "Ta7Y29O61", "method": "Quenched from the melt with the learned potential PET-MAD, which also gave the vibrations, and relaxed with its cell in r²SCAN (our DFT code). The gap with vibrations is from one snapshot, so its difference from the gap at rest is noisy. A gap is at Γ. It passes over one filled level for every 20 anions, and up to as many empty ones that are spread over fewer than ten atoms. The optical permittivity is from r²SCAN in VASP.", "check_against_measurements": {"summary": "This method failed its check, against internal photoemission from one group on 12 channels and photoemission from seven groups on silicon. Between channels, a change in the insulator's conduction edge over the channel's valence edge was 0.68 eV off (root mean square), where 0.5 was allowed and predicting no change gives 0.70. A change of insulator was 0.69 eV off for electrons, against 0.64, and 0.87 for holes, against 0.92. Without silica, both were about twice as far off as predicting no change. Against internal photoemission, the conduction edges of insulators other than silica lay 0.5 eV too low on silicon, on average, and 0.5 eV too high on germanium. Barriers for holes were 0.7 eV too high on average, and Al₂O₃'s and HfO₂'s on silicon 0.9 to 2.3 eV too high. Nine of the alloy channels weren't compared, SiGe among them. The channel's gap, which the barrier for electrons subtracts, is unchecked, as are the density, the permittivity and the bonds.", "properties": {}}, "caveats": ["By our own rule, a cell is partly crystallised if its cations' strongest Bragg peak is over half a perfect crystal's. Glassy ones have 0.15 to 0.4 of it, and some lie between.", "The hybrid's gaps of these glasses can miss those of real films by about 2 eV either way. Silica's is 9.9 eV against a measured 8.9 (Afanas'ev and Stesmans, 2000)."], "quench_ps": 13.8, "partly_crystallised": false, "density_g_cm3": 5.8, "optical_permittivity_zz": 3.942, "gap_ev": {"r2scan": 4.305, "hse06": 5.307, "dielectric_dependent_pbe0": 6.099, "dielectric_dependent_pbe0_with_vibrations": 5.895}, "cations": {"Ta": {"anions_around": 5.857, "median_bond_angstrom": 1.977}, "Y": {"anions_around": 6.724, "median_bond_angstrom": 2.297}}, "largest_force_left_ev_angstrom": 0.031, "structure_from_learned_potential": {"lattice_angstrom": [[11.189, 0.0, 0.0], [0.0, 11.189, 0.0], [0.0, 0.0, 11.189]], "sites_fractional": [["O", 0.3401, 0.3356, 0.4762], ["Y", 0.1221, 0.3881, 0.0694], ["O", 0.7963, 0.6509, 0.0205], ["O", 0.7133, 0.5899, 0.2579], ["Y", 0.8473, 0.4933, 0.161], ["Y", 0.0065, 0.0226, 0.7065], ["O", 0.0844, 0.4314, 0.5242], ["Y", 0.9525, 0.2035, 0.2844], ["O", 0.4855, 0.4764, 0.0612], ["O", 0.7625, 0.3801, 0.0294], ["Y", 0.9084, 0.7009, 0.6175], ["O", 0.5128, 0.1058, 0.7086], ["O", 0.647, 0.1898, 0.9066], ["O", 0.3645, 0.905, 0.7485], ["O", 0.2484, 0.5165, 0.2086], ["Y", 0.301, 0.8069, 0.1267], ["Y", 0.709, 0.0277, 0.1819], ["Y", 0.4276, 0.4711, 0.5836], ["O", 0.2362, 0.8081, 0.3383], ["Y", 0.7337, 0.9632, 0.5153], ["O", 0.3621, 0.9837, 0.2331], ["O", 0.1377, 0.9323, 0.5468], ["Y", 0.205, 0.8232, 0.8461], ["Ta", 0.1989, 0.7819, 0.5057], ["O", 0.2403, 0.5935, 0.4995], ["O", 0.6327, 0.8802, 0.2864], ["O", 0.5031, 0.4168, 0.7594], ["O", 0.8063, 0.0883, 0.3615], ["O", 0.2577, 0.3864, 0.9417], ["Y", 0.8434, 0.5246, 0.8679], ["Y", 0.847, 0.2221, 0.9302], ["O", 0.8355, 0.5372, 0.5398], ["Ta", 0.3537, 0.102, 0.0962], ["O", 0.5502, 0.9186, 0.56], ["O", 0.0398, 0.7055, 0.4479], ["O", 0.5521, 0.6179, 0.5476], ["O", 0.3703, 0.1628, 0.9391], ["O", 0.1101, 0.1777, 0.3849], ["O", 0.8893, 0.041, 0.8668], ["Y", 0.7903, 0.8524, 0.8531], ["Y", 0.1038, 0.5318, 0.3535], ["Y", 0.9103, 0.3654, 0.6059], ["Ta", 0.3948, 0.0218, 0.629], ["O", 0.9944, 0.5192, 0.0072], ["O", 0.5381, 0.0976, 0.1032], ["O", 0.8787, 0.1232, 0.115], ["Y", 0.6777, 0.528, 0.4359], ["O", 0.6058, 0.8621, 0.7965], ["Y", 0.0363, 0.0241, 0.0146], ["Y", 0.1859, 0.2504, 0.5438], ["O", 0.3607, 0.8158, 0.5371], ["O", 0.2388, 0.3958, 0.7012], ["O", 0.7518, 0.1649, 0.5864], ["O", 0.6477, 0.2743, 0.2629], ["O", 0.8147, 0.7902, 0.4419], ["O", 0.0339, 0.2131, 0.6727], ["O", 0.3684, 0.9408, 0.006], ["Y", 0.3756, 0.5147, 0.8839], ["Ta", 0.1628, 0.5383, 0.6515], ["O", 0.3507, 0.0611, 0.4603], ["O", 0.0073, 0.5256, 0.7248], ["O", 0.8551, 0.8307, 0.1766], ["Ta", 0.4164, 0.5326, 0.2031], ["O", 0.1214, 0.8571, 0.0866], ["O", 0.8456, 0.3238, 0.4108], ["O", 0.9835, 0.6429, 0.2381], ["O", 0.7897, 0.6739, 0.7653], ["Ta", 0.7068, 0.2218, 0.4269], ["Y", 0.6693, 0.7452, 0.1437], ["O", 0.2775, 0.1333, 0.6735], ["O", 0.5808, 0.1001, 0.408], ["O", 0.1306, 0.721, 0.6694], ["O", 0.458, 0.6952, 0.2044], ["O", 0.0487, 0.24, 0.9611], ["Y", 0.5812, 0.2923, 0.0697], ["O", 0.3322, 0.6084, 0.7152], ["Y", 0.4492, 0.2427, 0.357], ["O", 0.8046, 0.3517, 0.7731], ["Y", 0.4676, 0.9019, 0.3781], ["O", 0.0067, 0.9397, 0.3286], ["O", 0.6787, 0.909, 0.0223], ["O", 0.3848, 0.2574, 0.1755], ["O", 0.8576, 0.9002, 0.6553], ["Y", 0.9889, 0.7162, 0.0471], ["Y", 0.5009, 0.7589, 0.6736], ["Y", 0.2076, 0.2239, 0.8373], ["Y", 0.1883, 0.0114, 0.3326], ["O", 0.143, 0.0183, 0.8498], ["Ta", 0.9328, 0.7937, 0.3244], ["O", 0.6027, 0.3431, 0.5115], ["O", 0.9982, 0.8115, 0.8797], ["O", 0.4848, 0.4634, 0.3327], ["O", 0.1832, 0.1073, 0.1367], ["Y", 0.5331, 0.0086, 0.9046], ["O", 0.0093, 0.3897, 0.2349], ["Y", 0.6248, 0.2689, 0.7241], ["O", 0.2892, 0.687, 0.9656]]}, "structure_after_r2scan": {"lattice_angstrom": [[11.331, -0.295, -0.003], [-0.295, 10.569, -0.089], [-0.003, -0.089, 11.535]], "sites_fractional": [["O", 0.3215, 0.349, 0.4692], ["Y", 0.1212, 0.3776, 0.0756], ["O", 0.7993, 0.6722, 0.0061], ["O", 0.7342, 0.5912, 0.2596], ["Y", 0.847, 0.4524, 0.1872], ["Y", 0.0153, 0.0069, 0.7134], ["O", 0.0823, 0.4254, 0.528], ["Y", 0.9514, 0.1776, 0.2942], ["O", 0.5049, 0.4868, 0.0425], ["O", 0.7736, 0.3836, 0.0216], ["Y", 0.8985, 0.6863, 0.6199], ["O", 0.5206, 0.1142, 0.7039], ["O", 0.6496, 0.1878, 0.8992], ["O", 0.379, 0.9164, 0.763], ["O", 0.2441, 0.5138, 0.2081], ["Y", 0.3048, 0.7936, 0.1285], ["Y", 0.6964, 0.0236, 0.1862], ["Y", 0.4175, 0.4703, 0.5904], ["O", 0.2454, 0.8104, 0.3507], ["Y", 0.7416, 0.9657, 0.5319], ["O", 0.3599, 0.0032, 0.2322], ["O", 0.1342, 0.9555, 0.5467], ["Y", 0.217, 0.8193, 0.8455], ["Ta", 0.1878, 0.7965, 0.5105], ["O", 0.2362, 0.6047, 0.5091], ["O", 0.6081, 0.8643, 0.2725], ["O", 0.5032, 0.423, 0.7541], ["O", 0.7919, 0.0739, 0.3683], ["O", 0.2631, 0.3961, 0.9553], ["Y", 0.8613, 0.5195, 0.881], ["Y", 0.849, 0.2098, 0.93], ["O", 0.8084, 0.5177, 0.549], ["Ta", 0.3609, 0.1111, 0.088], ["O", 0.5545, 0.9282, 0.5522], ["O", 0.0318, 0.7071, 0.4575], ["O", 0.534, 0.6271, 0.5414], ["O", 0.3877, 0.1783, 0.9381], ["O", 0.1241, 0.1702, 0.3655], ["O", 0.8947, 0.0249, 0.8699], ["Y", 0.7855, 0.8354, 0.8698], ["Y", 0.1111, 0.524, 0.3576], ["Y", 0.9058, 0.3494, 0.6038], ["Ta", 0.3947, 0.03, 0.6299], ["O", 0.9948, 0.5168, 0.0286], ["O", 0.5382, 0.1064, 0.1001], ["O", 0.8862, 0.116, 0.1173], ["Y", 0.667, 0.5549, 0.4327], ["O", 0.6126, 0.8571, 0.794], ["Y", 0.0435, 0.0215, 0.0071], ["Y", 0.1818, 0.224, 0.5364], ["O", 0.3486, 0.8471, 0.5548], ["O", 0.2363, 0.3971, 0.7054], ["O", 0.7423, 0.184, 0.5739], ["O", 0.6964, 0.2897, 0.2417], ["O", 0.7913, 0.7674, 0.4518], ["O", 0.0255, 0.1952, 0.6528], ["O", 0.3574, 0.944, 0.0082], ["Y", 0.3845, 0.5237, 0.8839], ["Ta", 0.1595, 0.5391, 0.6517], ["O", 0.3617, 0.0823, 0.4696], ["O", 0.0064, 0.5243, 0.7216], ["O", 0.8425, 0.827, 0.1919], ["Ta", 0.41, 0.4982, 0.1843], ["O", 0.1232, 0.8713, 0.1313], ["O", 0.8578, 0.3185, 0.4058], ["O", 0.98, 0.6328, 0.2542], ["O", 0.7968, 0.6591, 0.7712], ["Ta", 0.703, 0.2308, 0.4095], ["Y", 0.6587, 0.7249, 0.1362], ["O", 0.2825, 0.1415, 0.6789], ["O", 0.5737, 0.1103, 0.3625], ["O", 0.1312, 0.7347, 0.673], ["O", 0.4505, 0.6757, 0.1794], ["O", 0.0481, 0.2386, 0.9454], ["Y", 0.594, 0.3023, 0.0556], ["O", 0.3322, 0.6227, 0.7214], ["Y", 0.4341, 0.2519, 0.3581], ["O", 0.8174, 0.341, 0.7782], ["Y", 0.462, 0.9151, 0.3793], ["O", 0.9901, 0.9319, 0.3461], ["O", 0.6655, 0.9022, 0.0239], ["O", 0.3993, 0.2934, 0.1693], ["O", 0.8614, 0.8915, 0.6569], ["Y", 0.9824, 0.7183, 0.0716], ["Y", 0.4936, 0.7672, 0.6704], ["Y", 0.2201, 0.2294, 0.8417], ["Y", 0.1728, 0.9941, 0.2927], ["O", 0.1548, 0.0211, 0.8509], ["Ta", 0.9082, 0.7768, 0.3335], ["O", 0.5889, 0.344, 0.4819], ["O", 0.02, 0.8143, 0.9109], ["O", 0.4901, 0.4712, 0.3173], ["O", 0.1938, 0.1335, 0.1159], ["Y", 0.5316, 0.0052, 0.8993], ["O", 0.0176, 0.3727, 0.2396], ["Y", 0.6338, 0.2812, 0.7255], ["O", 0.2867, 0.6868, 0.9676]]}, "run_times": ["r²SCAN and HSE06 on the channel's crystal in our DFT code (8 atoms): 120 s on 16 vCPUs (Intel Xeon).", "melt, quench and vibrations of the glass with PET-MAD, 6 runs (97 atoms): 1,615 to 3,636 s each on 4 vCPUs (AMD EPYC).", "r²SCAN relaxation of the glass in our DFT code, 6 runs (97 atoms): 122 to 611 s each on 16 vCPUs (AMD EPYC, Intel Xeon).", "levels of the glass in our DFT code, once with HSE06 and twice with dielectric-dependent PBE0, 6 runs (97 atoms): 213 to 469 s each on 16 vCPUs (AMD EPYC, Intel Xeon).", "melt and quench of the insulator on the channel with PET-MAD, 10 runs (212 atoms): 648 to 1,425 s each on 16 vCPUs (AMD EPYC, Intel Xeon).", "r²SCAN relaxation of the stack in our DFT code, 10 runs (212 atoms): 119 to 615 s each on 16 vCPUs (AMD EPYC, Intel Xeon)."]}